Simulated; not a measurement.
{"formula": "Sr(N3)2", "space_group": "Fddd", "property": "relaxed structure and formation energy", "method": {"name": "r²SCAN", "program": "dft", "known_error": "On compounds other than oxides and halides in our tests, it missed measured formation enthalpies by 0.06 eV per atom and volumes by 1.6% on average. Its competing phases and elements may have used one too. Put on one zero, their energies agreed within 0.13 meV per atom in nine of ten, but about one magnetic run in fifty ended in another state."}, "notes": ["A learned potential took the relaxation's first steps, and DFT finished it. No distortion of lower symmetry was looked for, except any that an order of spins or orbitals brings, so the crystal may be unstable against one.", "The hull is built from a list of measured and predicted phases of these elements, in the same method. Most of those were relaxed by a learned potential and then loosely by DFT, which in a few left the potential's cell as it was.", "A label such as N1 counts that element's sites, in the structure's order.", "The formation energy is relative to fcc Sr (ferromagnetic in r²SCAN, unlike the real metal; the moments lower that metal by about 8 meV per Sr atom) and N₂ molecules.", "r²SCAN makes azides too stable beside N₂. In our tests without dispersion, 11 metal azides all came out below their measured formation enthalpies (Gray and Waddington, 1956, Proc. R. Soc. Lond. A 235, 106), by 0.5 to 1.1 eV for each N₃ group. So an azide can seem stable though the real one would release energy by giving off N₂.", "The gap in r²SCAN is typically 20 to 30% too narrow, by our tests."], "values": {"formation_energy_eV_per_atom": -0.23, "energy_above_hull_meV_per_atom": 60, "cohesive_energy_eV_per_atom": 4.59, "band_gap_eV": 4.12, "gap_is_direct": false, "least_direct_gap_eV": 4.16, "density_g_per_cm3": 2.73, "volume_Å3_per_atom": 14.91, "magnetic_order": "none", "dimensions_of_bonding": 3, "is_polar": false, "nearest_neighbours_Å": {"N–N": 1.17, "Sr–N": 2.68}, "neighbours": {"Sr": "8 N (4 at 2.68 and 4 at 2.72 Å) [SrN₈ square antiprism; 4 more N at 3.39 Å]", "N1": "2 N at 1.17 Å (179° apart)", "N2": "1 N at 1.17 Å and 2 Sr at 2.68 and 2.72 Å"}, "lowest_mixture_of_other_formulas": [{"formula": "N2", "space_group": "Pa-3", "share_of_atoms": 0.571, "formation_energy_eV_per_atom": -0.016, "structure_is_from": "the Materials Project"}, {"formula": "SrN2", "space_group": "I4/mmm", "share_of_atoms": 0.429, "formation_energy_eV_per_atom": -0.654, "structure_is_from": "the Materials Project"}], "energy_above_that_mixture_meV_per_atom": 60}, "measured": ["Measured at an unlisted temperature: a = 6.120 Å, b = 11.546 Å and c = 11.826 Å (Reckeweg and Simon, Zeitschrift für Naturforschung B 58, 1097, 2003; COD 7222771). The relaxed volume is 0.1% smaller. In the measured cell, the relaxed fractional coordinates put every atom within 0.02 Å of its measured place.", "Measured: density 2.73 g/cm³.", "Measured: formation enthalpy 8.8 kJ/mol (298 K).", "Measured: formation enthalpy 1.7 kcal/mol."], "structure": {"origin_choice": 2, "cell": {"a": 6.108, "b": 11.575, "c": 11.811}, "sites": [["Sr", "8a", 0.125, 0.125, 0.125], ["N", "16g", 0.125, 0.125, 0.5002], ["N", "32h", 0.0201, 0.3089, 0.9985]], "relaxed_in": "r²SCAN", "before_relaxation": {"source": "a measured one from the Crystallography Open Database", "space_group": "Fddd", "origin_choice": 2, "cell": {"a": 6.12, "b": 11.546, "c": 11.826}, "sites": [["Sr", "8a", 0.125, 0.125, 0.125], ["N", "16g", 0.125, 0.125, 0.4996], ["N", "32h", 0.0222, 0.3099, 0.9991]]}}, "notes_on_the_results": {"notes": ["Through its 8 N, Sr shares edges with 4 Sr.", "Another structure of this formula, one built by analogy with a form of BaN₆, in space group P2_1/m, lies 15 meV per atom above the crystal.", "The relaxed crystal is itself among the listed phases, one from the Materials Project, and the Materials Project or the COD lists a sample in its space group.", "No moments survive from a start with parallel spins.", "The band gap is indirect, from the zone-boundary point k = (0.5, 0.5, 0.5) to Γ. The least direct gap lies at Γ. Here k is in the reciprocal axes of the conventional cell."]}, "run_times": {"relaxation_and_ground_state": ["r²SCAN single point, 2 runs (14 atoms): 8 s (6×6×6 k-mesh) and 11 s (45 k-points, spin-polarised) on 4 vCPUs (AMD EPYC).", "r²SCAN relaxation (14 atoms, 45 k-points, 6 steps): 31 s on 4 vCPUs (AMD EPYC).", "r²SCAN single point with band energies, 2 runs (14 atoms, 45 k-points): 4 s (bands at 11 k-points) and 8 s (bands at 57 k-points) on 4 vCPUs (AMD EPYC).", "Together these used 4.1 vCPU-minutes."]}}